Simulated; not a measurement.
{"formula": "Hf4NiGe4", "space_group": "C2/m", "property": "orbital make-up of the electronic states", "method": {"name": "r²SCAN, with Löwdin's projections of the states", "program": "our DFT code", "known_error": "In our tests on 61 crystals, our DFT code and VASP agreed within 0.05 eV on a centre and 1 point on a share nine times in ten, but another choice of orbitals often changes a share by 10 to 60% of itself, and typically moves a centre by 0.1 eV, or by 0.3 for an early metal's d and 0.7 for a metal's p."}, "notes": ["Our DFT code projects the states on free atoms' orbitals, made orthogonal by Löwdin's method, and our own script averages over energy, so counts and shares are approximate.", "A shell's centre is the mean energy of the middle 80% of its filled states, over all its element's atoms, and its marks are the means around their 10% and 90% points. Its count includes its share of the bonds, so a formally empty shell has one too.", "Energies are from the Fermi level, and states are counted down to −12 eV, or −17 for Hf 5d, Ge 4s and Ge 4p. A shell may have gaps between its marks, so its centre is a mean and needn't be a level. Weight in a distant band can pull a mark far out, and the centre too.", "Densities of states are of both spins, and are converged to about 5%, except beside narrow peaks and in dips. Those at the Fermi level are averaged over about 0.1 eV, so beside a steep edge they take in its tail.", "The rest of the states lies in shells that aren't named, such as most elements' outer s, or in no orbital, as between the atoms. Most metals' empty p shells aren't projected on, so their neighbours' counts and shares take in part of that weight.", "These states are calculated without spin–orbit coupling, which would split Hf 5d."], "structure": {"cell": {"a": 9.87, "b": 3.751, "c": 8.854, "beta": 109.73}, "sites": [["Hf", "4i", 0.1042, 0, 0.3787], ["Hf", "4i", 0.2482, 0, 0.8481], ["Ni", "2a", 0, 0, 0], ["Ge", "4i", 0.3758, 0, 0.3867], ["Ge", "4i", 0.4651, 0, 0.1448]], "relaxed_in": "r²SCAN", "starting_structure": "a calculated one, made by putting other elements into a structure from the Materials Project or the Crystallography Open Database and relaxing it with the learned potential PET-OMat"}, "values": {"filled_shells": {"Hf 5d": {"electrons_per_atom": 3.2, "centre_eV": -2.55, "lower_mark_eV": -7.4, "upper_mark_eV": -0.5}, "Ni 3d": {"electrons_per_atom": 8.8, "centre_eV": -2.27, "lower_mark_eV": -3.8, "upper_mark_eV": -1.0}, "Ge 4s": {"electrons_per_atom": 1.3, "centre_eV": -9.74, "lower_mark_eV": -12.0, "upper_mark_eV": -5.3}, "Ge 4p": {"electrons_per_atom": 3.0, "centre_eV": -3.96, "lower_mark_eV": -7.7, "upper_mark_eV": -1.6}}, "states_at_the_fermi_level_per_eV_per_atom": 0.48, "mean_states_per_eV_per_atom_in_ranges_from_the_fermi_level": {"−1.5 to 0 eV": 0.57, "−0.3 to 0 eV": 0.39, "0 to 0.3 eV": 0.5, "0 to 1.5 eV": 0.37}, "shares_at_the_fermi_level_percent": {"Hf 5d": 64, "Ni 3d": 19, "Ge 4p": 11, "Ge 4s": 1, "the rest": 5}, "states_at_the_fermi_level_per_eV_per_atom_of_its_element": {"Hf 5d": 0.7, "Ni 3d": 0.83, "Ge 4s": 0.011, "Ge 4p": 0.12}}, "ground_state": {"method": "r²SCAN", "program": "our DFT code", "energy_above_hull_meV_per_atom": 43, "magnetic_order": "none"}, "notes_on_the_results": {"notes": ["Within 1.5 eV of the Fermi level the density of states, per eV and atom and averaged over about 0.1 eV, is highest (0.92) at the lower end of that range. Within 1.5 eV of the Fermi level it is lowest (0.14) at +0.65 eV."]}, "run_times": {"this_property": ["Our DFT code, r²SCAN single point with density of states (9 atoms, 11×11×11 k-mesh, 20×20×20 k-mesh for the density of states): 2.5 min on 16 vCPUs (AMD EPYC)."]}}